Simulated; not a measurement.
{"formula": "PaGeO4F", "space_group": "C2/m", "property": "band gap", "method": {"name": "HSE06, without phonons or spin–orbit coupling, but for the values that name the coupling", "program": "dft", "known_error": "In our three tests on gaps that end in an empty f level, HSE06 without spin–orbit coupling lay 0 to 1.1 eV above the measured optical gap."}, "notes": ["The change that spin–orbit coupling makes to the gap is from HSE06 made self-consistent with it.", "The remaining notes are on the crystal's structure and ground state.", "Few compounds of Pa have been made, so a missing competing phase is likelier than usual."], "structure": {"cell": {"a": 9.343, "b": 6.971, "c": 6.815, "beta": 108.11}, "sites": [["Pa", "4i", 0.2233, 0, 0.134], ["Ge", "4i", 0.3481, 0, 0.7126], ["O", "4i", 0.2482, 0, 0.4537], ["O", "4i", 0.4588, 0, 0.2409], ["O", "8j", 0.2022, 0.3119, 0.1485], ["F", "4i", 0.0219, 0, 0.8345]], "relaxed_in": "r²SCAN", "starting_structure": "a calculated one from the Alexandria database"}, "values": {"band_gap_eV": 4.83, "gap_type": "direct", "valence_top_at": "Γ", "conduction_bottom_at": "Γ", "least_direct_gap_eV": 4.83, "band_gap_with_spin_orbit_eV": 4.76, "least_direct_gap_with_spin_orbit_eV": 4.76}, "ground_state": {"method": "r²SCAN", "program": "dft", "energy_above_hull_meV_per_atom": 31, "band_gap_eV": 3.41, "band_gap_with_spin_orbit_eV": 3.27, "magnetic_order": "none"}, "run_times": {"this_property": ["HSE06 single point with band energies, 2 runs (14 atoms): 34 s (18 k-points, bands at 2 k-points) and 81 s (30 k-points, bands at 7 k-points) on 16 vCPUs (Intel Xeon).", "HSE06+SOC single point with band energies (14 atoms, 18 k-points, bands at 2 k-points): 4.7 min on 16 vCPUs (Intel Xeon).", "Together these used 1.8 vCPU-hours."]}}